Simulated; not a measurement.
{"formula": "LiTlUTe3", "space_group": "Cmcm", "property": "orbital make-up of the electronic states", "method": {"name": "r²SCAN+rVV10, with Löwdin's projections of the states", "program": "our DFT code", "known_error": "In our tests on 61 crystals, our DFT code and VASP agreed within 0.05 eV on a centre and 1 point on a share nine times in ten, but another choice of orbitals often changes a share by 10 to 60% of itself, and typically moves a centre by 0.1 eV, or by 0.3 for an early metal's d and 0.7 for a metal's p."}, "notes": ["Our DFT code projects the states on free atoms' orbitals, made orthogonal by Löwdin's method, and our own script averages over energy, so counts and shares are approximate.", "A shell's centre is the mean energy of the middle 80% of its filled states, over all its element's atoms, and its marks are the means around their 10% and 90% points. Its count includes its share of the bonds, so a formally empty shell has one too.", "In reality the 5f states of U are much changed by spin–orbit coupling and by correlation, which are left out, so their figures are only a rough guide.", "The shares of the highest filled and the lowest empty state are means over any states that are degenerate with them. Those within 0.3 eV can differ, since a flatter band nearby can outweigh that state.", "The rest of the states lies in shells that aren't named, such as most elements' outer s, or in no orbital, as between the atoms. Most metals' empty p shells aren't projected on, so their neighbours' counts and shares take in part of that weight.", "The d shell of U is wide enough to take in part of the neighbours' states, so its weight in the filled states can be too high.", "These states are calculated without spin–orbit coupling, which would split Te 5p and Tl 6p.", "The remaining notes are on the crystal's structure and ground state.", "A partly filled 5f shell has several states in r²SCAN, and a calculation can end in one that is up to 0.1 eV per atom above the lowest, with another gap and another ranking of the magnetic orders.", "The ground state's moments on uranium are the spins alone, without the orbital moments that spin–orbit coupling brings. The real moments on uranium, and their order, may be quite different, or they may vanish.", "With moments on an open 5f shell, the gap in r²SCAN+rVV10 was typically one to two thirds of HSE06's in our tests, both without spin–orbit coupling, which may narrow them.", "With spin–orbit coupling a gap in r²SCAN+rVV10 is usually too narrow, so it needn't be nearer the real one than the gap without.", "r²SCAN+rVV10 can choose the wrong magnetic order, or give one to a crystal that really has none."], "caution": "The crystal's structure or ground state is in some doubt; see the notes after the results.", "structure": {"cell": {"a": 4.503, "b": 14.655, "c": 11.644}, "sites": [["Li", "4c", 0, 0.4631, 0.25], ["Tl", "4c", 0, 0.7462, 0.25], ["U", "4a", 0, 0, 0], ["Te", "4c", 0, 0.0698, 0.25], ["Te", "8f", 0, 0.3637, 0.0516]], "relaxed_in": "r²SCAN+rVV10", "starting_structure": "a calculated one from the Open Quantum Materials Database"}, "values": {"filled_shells": {"Tl 6s": {"electrons_per_atom": 1.9, "centre_eV": -4.78, "lower_mark_eV": -5.6, "upper_mark_eV": -1.4}, "Tl 6p": {"electrons_per_atom": 1.0, "centre_eV": null, "lower_mark_eV": null, "upper_mark_eV": -1.3}, "U 6d": {"electrons_per_atom": 2.5, "centre_eV": null, "lower_mark_eV": null, "upper_mark_eV": -1.3}, "U 5f": {"electrons_per_atom": 2.9, "centre_eV": -0.6, "lower_mark_eV": -1.6, "upper_mark_eV": -0.2}, "Te 5s": {"electrons_per_atom": 1.7, "centre_eV": -10.33, "lower_mark_eV": -11.0, "upper_mark_eV": -8.9}, "Te 5p": {"electrons_per_atom": 4.4, "centre_eV": -1.87, "lower_mark_eV": -3.3, "upper_mark_eV": -0.8}}, "shares_within_0.3_eV_of_the_valence_band_top_percent": {"U 5f": 75, "Te 5p": 20, "U 6d": 2, "Tl 6s": 1, "Tl 6p": 1, "the rest": 1}, "shares_within_0.3_eV_of_the_conduction_band_bottom_percent": {"U 5f": 79, "Te 5p": 14, "U 6d": 3, "Tl 6p": 2, "Te 5s": 1, "the rest": 2}, "shares_of_the_highest_filled_state_percent": {"U 5f": 65, "Te 5p": 33, "the rest": 1}, "shares_of_the_lowest_empty_state_percent": {"U 5f": 85, "Te 5p": 6, "U 6d": 4, "Tl 6p": 3, "Te 5s": 1, "the rest": 1}}, "ground_state": {"method": "r²SCAN+rVV10", "program": "our DFT code", "energy_above_hull_meV_per_atom": 32, "magnetic_order": "antiferromagnetic"}, "notes_on_the_results": {"notes": ["Part of Tl 6p lies far down, among the s bands, which pull its lower mark down to −10.4 eV, and can pull its centre too, which comes out at −3.57 eV, so neither is given as a value.", "Part of U 6d lies far down, among the s bands, which pull its lower mark down to −10.2 eV, and can pull its centre too, which comes out at −3.11 eV, so neither is given as a value.", "Energies are from the valence-band top, and states are counted down to −12 eV, or −17 for Tl 6s, Tl 6p, U 6d, Te 5s and Te 5p. A shell may have gaps between its marks, so its centre is a mean and needn't be a level. Weight in a distant band can pull a mark far out, and the centre too.", "The remaining notes are on the crystal's structure and ground state.", "In its magnetic order, a distortion shifts atoms by up to 0.01 Å, which is averaged out in the structure that is given.", "The ground state's band edges weren't searched for again with spin–orbit coupling, so its gap with that may be too wide."]}, "run_times": {"this_property": ["Our DFT code, r²SCAN+rVV10 single point with density of states (24 atoms, 48 k-points, 280-point k-mesh for the density of states, spin-polarised): 12 min on 32 vCPUs (Intel Xeon)."]}}